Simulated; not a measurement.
{"material": "amorphous Ho₀.₉Zr₀.₁O₁.₅₅ on 4H-SiC", "family": "amorphous insulators on GaN and silicon carbide", "design": {"channel": "4H-SiC", "host": "Ho", "guest": "Zr", "share": 0.1, "nitrogen": 0}, "what": "one periodic stack of amorphous Ho₀.₉Zr₀.₁O₁.₅₅ and 4H-SiC(0001), with two interfaces", "formula": "Ho32Zr4C120H24O68Si120", "method": "Quenched from the melt with the learned potential PET-MAD, and partly relaxed in r²SCAN (our DFT code) with the channel's inner planes held. The barriers use this stack's line-up, HSE06 edges for the channel, and dielectric-dependent PBE0 edges for the vibrating glass. The channel is two mirrored halves, whose backs are capped with hydrogen and face each other across a gap.", "check_against_measurements": {"summary": "Barriers for holes were compared with 18 photoemission values from three groups, mostly of simple oxides on GaN. A change of insulator within one group's values was 0.63 eV off, against 1.03 eV for predicting no change, but among the metal oxides alone it was hardly better than predicting no change. Barriers for electrons failed the same check (1.6 eV off, no better than no change), and oxynitrides, the interface's own dipole and the other properties are unchecked.", "properties": {"barrier for holes": {"bar": "missed, with an error in a change of 0.63 eV, where 0.5 was allowed and predicting no change gives 1.03", "least_change_taken_as_resolved": "0.65 eV"}}, "failed": {"barrier for electrons": "an error in a change of 1.63 eV, against a bar of 0.50 and 1.60 for predicting no change"}}, "known_limit": "Against 12 measured cases on GaN and SiC, ten of this method's conduction edges were within about 0.8 eV, as often high as low. MgO's was about 3 eV too low, and that of an oxide of Al and Ti 1.5 eV too high. So a change in the barrier for electrons between insulators was no better than predicting none. Where our DFT code holds a lanthanide's 4f shell in the core, it uses pslibrary's PAW files with an added f projector. That projector was set by agreement with VASP, so a repeat in VASP isn't wholly independent.", "caveats": ["The learned potential treated Ho as Y. DFT has Ho with its 4f shell in the core, so the edges leave out any 4f levels.", "By our own rule, a cell is partly crystallised if its cations' strongest Bragg peak is over half a perfect crystal's. Glassy ones have 0.15 to 0.4 of it, and some lie between.", "The hybrid's gaps of these glasses can miss those of real films by about 2 eV either way. Silica's is 9.9 eV against a measured 8.9 (Afanas'ev and Stesmans, 2000), and MgO's barriers on GaN are 2.3 eV for holes and 0.1 for electrons, against a measured 1.2 and 2.8 (Supardan and colleagues, 2019)."], "quench_ps": 14.1, "partly_crystallised": false, "strongest_bragg_peak_of_the_cations": 0.456, "barriers_ev": {"electrons": 0.035, "holes": 2.549}, "r2scan_gap_at_one_k_point_ev": 2.517, "largest_force_left_ev_angstrom": 0.299, "structure_from_learned_potential": {"lattice_angstrom": [[9.228, 5.328, 0.0], [-9.228, 5.328, 0.0], [0.0, 0.0, 45.255]], "sites_fractional": [["Si", 0.9974, 0.5021, 0.608], ["Si", 0.1668, 0.8339, 0.606], ["Si", 0.0029, 0.001, 0.6035], ["Si", 0.1657, 0.3344, 0.6071], ["Si", 0.3302, 0.6658, 0.6053], ["Si", 0.3282, 0.161, 0.6054], ["Si", 0.4937, 0.4933, 0.6049], ["Si", 0.6566, 0.8237, 0.6035], ["Si", 0.4999, 0.9995, 0.6059], ["Si", 0.6637, 0.335, 0.6078], ["Si", 0.8317, 0.669, 0.6076], ["Si", 0.8347, 0.1687, 0.6058], ["C", 0.1635, 0.6656, 0.5924], ["C", 0.3331, 0.9982, 0.5915], ["C", 0.1668, 0.1695, 0.5912], ["C", 0.3307, 0.4995, 0.5917], ["C", 0.4961, 0.8324, 0.591], ["C", 0.4972, 0.3288, 0.5921], ["C", 0.6633, 0.6612, 0.5915], ["C", 0.8293, 0.9968, 0.5925], ["C", 0.667, 0.169, 0.593], ["C", 0.8306, 0.5006, 0.5936], ["C", 0.9992, 0.8319, 0.5918], ["C", 0.9996, 0.3355, 0.5927], ["Si", 0.1657, 0.6662, 0.5504], ["Si", 0.3332, 0.9995, 0.55], ["Si", 0.1671, 0.1678, 0.5498], ["Si", 0.3325, 0.4997, 0.55], ["Si", 0.4989, 0.8331, 0.5496], ["Si", 0.4998, 0.3324, 0.5502], ["Si", 0.6663, 0.6653, 0.5498], ["Si", 0.8325, 0.9997, 0.55], ["Si", 0.6668, 0.1677, 0.5505], ["Si", 0.8328, 0.5, 0.5509], ["Si", 0.9998, 0.8324, 0.55], ["Si", 0.0001, 0.3342, 0.5505], ["C", 0.1667, 0.5, 0.5361], ["C", 0.3333, 0.8333, 0.5361], ["C", 0.1667, 1.0, 0.5361], ["C", 0.3333, 0.3333, 0.5361], ["C", 0.5, 0.6667, 0.5361], ["C", 0.5, 0.1667, 0.5361], ["C", 0.6667, 0.5, 0.5361], ["C", 0.8333, 0.8333, 0.5361], ["C", 0.6667, 1.0, 0.5361], ["C", 0.8333, 0.3333, 0.5361], ["C", 0.0, 0.6667, 0.5361], ["C", 0.0, 0.1667, 0.5361], ["Si", 0.1667, 0.5, 0.4943], ["Si", 0.3333, 0.8333, 0.4943], ["Si", 0.1667, 1.0, 0.4943], ["Si", 0.3333, 0.3333, 0.4943], ["Si", 0.5, 0.6667, 0.4943], ["Si", 0.5, 0.1667, 0.4943], ["Si", 0.6667, 0.5, 0.4943], ["Si", 0.8333, 0.8333, 0.4943], ["Si", 0.6667, 1.0, 0.4943], ["Si", 0.8333, 0.3333, 0.4943], ["Si", 0.0, 0.6667, 0.4943], ["Si", 0.0, 0.1667, 0.4943], ["C", 0.1667, 0.6667, 0.4803], ["C", 0.3333, 0.0, 0.4803], ["C", 0.1667, 0.1667, 0.4803], ["C", 0.3333, 0.5, 0.4803], ["C", 0.5, 0.8333, 0.4803], ["C", 0.5, 0.3333, 0.4803], ["C", 0.6667, 0.6667, 0.4803], ["C", 0.8333, 0.0, 0.4803], ["C", 0.6667, 0.1667, 0.4803], ["C", 0.8333, 0.5, 0.4803], ["C", 0.0, 0.8333, 0.4803], ["C", 0.0, 0.3333, 0.4803], ["Si", 0.1667, 0.6667, 0.4386], ["Si", 0.3333, 0.0, 0.4386], ["Si", 0.1667, 0.1667, 0.4386], ["Si", 0.3333, 0.5, 0.4386], ["Si", 0.5, 0.8333, 0.4386], ["Si", 0.5, 0.3333, 0.4386], ["Si", 0.6667, 0.6667, 0.4386], ["Si", 0.8333, 0.0, 0.4386], ["Si", 0.6667, 0.1667, 0.4386], ["Si", 0.8333, 0.5, 0.4386], ["Si", 0.0, 0.8333, 0.4386], ["Si", 0.0, 0.3333, 0.4386], ["C", 1.0, 0.5, 0.4248], ["C", 0.1667, 0.8333, 0.4248], ["C", 0.0, 0.0, 0.4248], ["C", 0.1667, 0.3333, 0.4248], ["C", 0.3333, 0.6667, 0.4248], ["C", 0.3333, 0.1667, 0.4248], ["C", 0.5, 0.5, 0.4248], ["C", 0.6667, 0.8333, 0.4248], ["C", 0.5, 1.0, 0.4248], ["C", 0.6667, 0.3333, 0.4248], ["C", 0.8333, 0.6667, 0.4248], ["C", 0.8333, 0.1667, 0.4248], ["Si", 1.0, 0.5, 0.383], ["Si", 0.1667, 0.8333, 0.383], ["Si", 0.0, 0.0, 0.383], ["Si", 0.1667, 0.3333, 0.383], ["Si", 0.3333, 0.6667, 0.383], ["Si", 0.3333, 0.1667, 0.383], ["Si", 0.5, 0.5, 0.383], ["Si", 0.6667, 0.8333, 0.383], ["Si", 0.5, 1.0, 0.383], ["Si", 0.6667, 0.3333, 0.383], ["Si", 0.8333, 0.6667, 0.383], ["Si", 0.8333, 0.1667, 0.383], ["C", 0.1667, 0.6667, 0.3691], ["C", 0.3333, 0.0, 0.3691], ["C", 0.1667, 0.1667, 0.3691], ["C", 0.3333, 0.5, 0.3691], ["C", 0.5, 0.8333, 0.3691], ["C", 0.5, 0.3333, 0.3691], ["C", 0.6667, 0.6667, 0.3691], ["C", 0.8333, 0.0, 0.3691], ["C", 0.6667, 0.1667, 0.3691], ["C", 0.8333, 0.5, 0.3691], ["C", 0.0, 0.8333, 0.3691], ["C", 0.0, 0.3333, 0.3691], ["H", 0.1667, 0.6667, 0.3454], ["H", 0.3333, 0.0, 0.3454], ["H", 0.1667, 0.1667, 0.3454], ["H", 0.3333, 0.5, 0.3454], ["H", 0.5, 0.8333, 0.3454], ["H", 0.5, 0.3333, 0.3454], ["H", 0.6667, 0.6667, 0.3454], ["H", 0.8333, 0.0, 0.3454], ["H", 0.6667, 0.1667, 0.3454], ["H", 0.8333, 0.5, 0.3454], ["H", 0.0, 0.8333, 0.3454], ["H", 0.0, 0.3333, 0.3454], ["Si", 0.0013, 0.5021, 0.0005], ["Si", 0.1673, 0.8307, 0.0001], ["Si", 0.004, 0.008, 0.999], ["Si", 0.1723, 0.3447, 0.0007], ["Si", 0.3463, 0.6723, 0.0005], ["Si", 0.3305, 0.1624, 0.0001], ["Si", 0.5013, 0.5022, 0.0013], ["Si", 0.6731, 0.8379, 0.9997], ["Si", 0.5035, 0.003, 0.9974], ["Si", 0.6653, 0.3351, 0.9994], ["Si", 0.8332, 0.6659, 0.9995], ["Si", 0.837, 0.1718, 0.9994], ["C", 0.172, 0.667, 0.0135], ["C", 0.3353, 0.9985, 0.0132], ["C", 0.1693, 0.1724, 0.0135], ["C", 0.3384, 0.5051, 0.0153], ["C", 0.5075, 0.841, 0.0135], ["C", 0.4981, 0.3321, 0.0136], ["C", 0.6693, 0.6691, 0.014], ["C", 0.8371, 0.0049, 0.0135], ["C", 0.6677, 0.1688, 0.0126], ["C", 0.8333, 0.5006, 0.0138], ["C", 0.0012, 0.8361, 0.0126], ["C", 0.0013, 0.3362, 0.0142], ["Si", 0.1678, 0.6667, 0.0555], ["Si", 0.3341, 0.9996, 0.0553], ["Si", 0.167, 0.1676, 0.0554], ["Si", 0.3341, 0.5009, 0.0563], ["Si", 0.5014, 0.8352, 0.0554], ["Si", 0.4995, 0.3329, 0.0555], ["Si", 0.6673, 0.6673, 0.0556], ["Si", 0.834, 0.0009, 0.0554], ["Si", 0.6665, 0.1666, 0.055], ["Si", 0.8331, 0.4999, 0.0555], ["Si", 0.0, 0.8339, 0.0551], ["Si", 0.9999, 0.3335, 0.0557], ["C", 0.1667, 0.5, 0.0694], ["C", 0.3333, 0.8333, 0.0694], ["C", 0.1667, 1.0, 0.0694], ["C", 0.3333, 0.3333, 0.0694], ["C", 0.5, 0.6667, 0.0694], ["C", 0.5, 0.1667, 0.0694], ["C", 0.6667, 0.5, 0.0694], ["C", 0.8333, 0.8333, 0.0694], ["C", 0.6667, 1.0, 0.0694], ["C", 0.8333, 0.3333, 0.0694], ["C", 0.0, 0.6667, 0.0694], ["C", 0.0, 0.1667, 0.0694], ["Si", 0.1667, 0.5, 0.1113], ["Si", 0.3333, 0.8333, 0.1113], ["Si", 0.1667, 1.0, 0.1113], ["Si", 0.3333, 0.3333, 0.1113], ["Si", 0.5, 0.6667, 0.1113], ["Si", 0.5, 0.1667, 0.1113], ["Si", 0.6667, 0.5, 0.1113], ["Si", 0.8333, 0.8333, 0.1113], ["Si", 0.6667, 1.0, 0.1113], ["Si", 0.8333, 0.3333, 0.1113], ["Si", 0.0, 0.6667, 0.1113], ["Si", 0.0, 0.1667, 0.1113], ["C", 0.1667, 0.6667, 0.1252], ["C", 0.3333, 0.0, 0.1252], ["C", 0.1667, 0.1667, 0.1252], ["C", 0.3333, 0.5, 0.1252], ["C", 0.5, 0.8333, 0.1252], ["C", 0.5, 0.3333, 0.1252], ["C", 0.6667, 0.6667, 0.1252], ["C", 0.8333, 0.0, 0.1252], ["C", 0.6667, 0.1667, 0.1252], ["C", 0.8333, 0.5, 0.1252], ["C", 0.0, 0.8333, 0.1252], ["C", 0.0, 0.3333, 0.1252], ["Si", 0.1667, 0.6667, 0.1669], ["Si", 0.3333, 0.0, 0.1669], ["Si", 0.1667, 0.1667, 0.1669], ["Si", 0.3333, 0.5, 0.1669], ["Si", 0.5, 0.8333, 0.1669], ["Si", 0.5, 0.3333, 0.1669], ["Si", 0.6667, 0.6667, 0.1669], ["Si", 0.8333, 0.0, 0.1669], ["Si", 0.6667, 0.1667, 0.1669], ["Si", 0.8333, 0.5, 0.1669], ["Si", 0.0, 0.8333, 0.1669], ["Si", 0.0, 0.3333, 0.1669], ["C", 1.0, 0.5, 0.1807], ["C", 0.1667, 0.8333, 0.1807], ["C", 0.0, 0.0, 0.1807], ["C", 0.1667, 0.3333, 0.1807], ["C", 0.3333, 0.6667, 0.1807], ["C", 0.3333, 0.1667, 0.1807], ["C", 0.5, 0.5, 0.1807], ["C", 0.6667, 0.8333, 0.1807], ["C", 0.5, 1.0, 0.1807], ["C", 0.6667, 0.3333, 0.1807], ["C", 0.8333, 0.6667, 0.1807], ["C", 0.8333, 0.1667, 0.1807], ["Si", 1.0, 0.5, 0.2225], ["Si", 0.1667, 0.8333, 0.2225], ["Si", 0.0, 0.0, 0.2225], ["Si", 0.1667, 0.3333, 0.2225], ["Si", 0.3333, 0.6667, 0.2225], ["Si", 0.3333, 0.1667, 0.2225], ["Si", 0.5, 0.5, 0.2225], ["Si", 0.6667, 0.8333, 0.2225], ["Si", 0.5, 1.0, 0.2225], ["Si", 0.6667, 0.3333, 0.2225], ["Si", 0.8333, 0.6667, 0.2225], ["Si", 0.8333, 0.1667, 0.2225], ["C", 0.1667, 0.6667, 0.2365], ["C", 0.3333, 0.0, 0.2365], ["C", 0.1667, 0.1667, 0.2365], ["C", 0.3333, 0.5, 0.2365], ["C", 0.5, 0.8333, 0.2365], ["C", 0.5, 0.3333, 0.2365], ["C", 0.6667, 0.6667, 0.2365], ["C", 0.8333, 0.0, 0.2365], ["C", 0.6667, 0.1667, 0.2365], ["C", 0.8333, 0.5, 0.2365], ["C", 0.0, 0.8333, 0.2365], ["C", 0.0, 0.3333, 0.2365], ["H", 0.1667, 0.6667, 0.2601], ["H", 0.3333, 0.0, 0.2601], ["H", 0.1667, 0.1667, 0.2601], ["H", 0.3333, 0.5, 0.2601], ["H", 0.5, 0.8333, 0.2601], ["H", 0.5, 0.3333, 0.2601], ["H", 0.6667, 0.6667, 0.2601], ["H", 0.8333, 0.0, 0.2601], ["H", 0.6667, 0.1667, 0.2601], ["H", 0.8333, 0.5, 0.2601], ["H", 0.0, 0.8333, 0.2601], ["H", 0.0, 0.3333, 0.2601], ["O", 0.5843, 0.5167, 0.6967], ["Ho", 0.5939, 0.5344, 0.7471], ["Ho", 0.9115, 0.8362, 0.9317], ["O", 0.3207, 0.1411, 0.9638], ["Ho", 0.8205, 0.9647, 0.6624], ["Ho", 0.437, 0.4874, 0.8722], ["O", 0.0088, 0.0237, 0.9629], ["Ho", 0.5087, 0.1033, 0.7433], ["O", 0.1681, 0.8212, 0.9638], ["O", 0.9811, 0.3233, 0.7923], ["O", 0.0995, 0.5949, 0.7511], ["Ho", 0.4487, 0.2955, 0.6742], ["O", 0.8401, 0.1785, 0.9629], ["O", 0.7248, 0.8028, 0.907], ["O", 0.5802, 0.5172, 0.9101], ["O", 0.8401, 0.1661, 0.6426], ["O", 0.2722, 0.2916, 0.9059], ["O", 0.9185, 0.926, 0.6999], ["O", 0.6042, 0.2137, 0.8133], ["O", 0.6553, 0.3357, 0.6453], ["Ho", 0.1816, 0.2258, 0.7406], ["O", 0.4998, 0.5043, 0.965], ["O", 0.9307, 0.6637, 0.904], ["Zr", 0.2993, 0.9681, 0.9325], ["O", 0.5569, 0.7121, 0.8538], ["O", 0.8442, 0.3762, 0.698], ["O", 0.3337, 0.6703, 0.6418], ["Zr", 0.6991, 0.0997, 0.9271], ["O", 0.4244, 0.1321, 0.905], ["Ho", 0.8357, 0.4777, 0.932], ["O", 0.8107, 0.9495, 0.8112], ["O", 0.7181, 0.2705, 0.9064], ["Ho", 0.0856, 0.7912, 0.8713], ["O", 0.8295, 0.6109, 0.734], ["O", 0.8285, 0.6564, 0.9631], ["O", 0.8306, 0.6793, 0.6437], ["O", 0.4909, 0.2907, 0.7554], ["O", 0.0234, 0.971, 0.8514], ["Ho", 0.4673, 0.3034, 0.8046], ["Ho", 0.9242, 0.371, 0.7448], ["Ho", 0.0949, 0.431, 0.6764], ["O", 0.0004, 0.5086, 0.9644], ["O", 0.3149, 0.1466, 0.6413], ["Zr", 0.5536, 0.6707, 0.9336], ["O", 0.7269, 0.1337, 0.7545], ["O", 0.8664, 0.0886, 0.9077], ["O", 0.1792, 0.3736, 0.9654], ["O", 0.3128, 0.9675, 0.8522], ["O", 0.5052, 0.0077, 0.9598], ["O", 0.8163, 0.1893, 0.852], ["Ho", 0.1295, 0.9857, 0.6758], ["O", 0.1764, 0.8434, 0.6423], ["O", 0.6377, 0.8009, 0.6399], ["Ho", 0.0683, 0.2237, 0.9313], ["O", 0.0862, 0.847, 0.7964], ["Zr", 0.0282, 0.9955, 0.8045], ["Ho", 0.0529, 0.7706, 0.7461], ["O", 0.3879, 0.627, 0.9052], ["Ho", 0.3331, 0.6694, 0.7463], ["Ho", 0.3317, 0.8404, 0.6728], ["O", 0.5296, 0.9258, 0.8263], ["Ho", 0.5695, 0.1537, 0.8625], ["Ho", 0.4933, 0.637, 0.6707], ["Ho", 0.0239, 0.4009, 0.8623], ["Ho", 0.2111, 0.4214, 0.8005], ["O", 0.2135, 0.1977, 0.7999], ["O", 0.3405, 0.6621, 0.7972], ["Ho", 0.7701, 0.9499, 0.8677], ["O", 0.258, 0.7965, 0.9065], ["O", 0.6756, 0.9779, 0.6958], ["Ho", 0.5789, 0.7486, 0.8057], ["O", 0.4552, 0.2998, 0.854], ["O", 0.5986, 0.7548, 0.7522], ["O", 0.6812, 0.8361, 0.9635], ["O", 0.3149, 0.6356, 0.6974], ["O", 0.5831, 0.9738, 0.8908], ["O", 0.1531, 0.6499, 0.8493], ["O", 0.0394, 0.2917, 0.7191], ["Ho", 0.3992, 0.7848, 0.8698], ["O", 0.1546, 0.8267, 0.7028], ["Ho", 0.8182, 0.56, 0.6833], ["Ho", 0.7585, 0.1386, 0.8054], ["O", 0.4787, 0.4765, 0.641], ["Ho", 0.4665, 0.32, 0.9342], ["Ho", 0.2442, 0.1315, 0.8723], ["O", 0.6559, 0.3375, 0.9632], ["Ho", 0.1969, 0.6012, 0.9349], ["O", 0.4791, 0.1107, 0.6963], ["O", 0.506, 0.9974, 0.6421], ["O", 0.0116, 0.0068, 0.6393], ["O", 0.5577, 0.532, 0.7975], ["O", 0.1658, 0.3422, 0.6433], ["O", 0.2161, 0.3962, 0.8488], ["Ho", 0.7878, 0.9597, 0.7354], ["O", 0.3479, 0.8931, 0.7604], ["O", 0.1297, 0.9655, 0.9091], ["O", 0.0462, 0.414, 0.9086], ["O", 0.2544, 0.1877, 0.7007], ["Ho", 0.6827, 0.1719, 0.6736], ["O", 0.996, 0.5075, 0.6445], ["Ho", 0.2968, 0.8412, 0.8082], ["O", 0.3162, 0.4523, 0.7549], ["O", 0.3764, 0.6791, 0.9647], ["O", 0.9976, 0.0109, 0.7596]]}, "structure_after_r2scan": {"lattice_angstrom": [[9.228, 5.328, 0.0], [-9.228, 5.328, 0.0], [0.0, 0.0, 45.255]], "sites_fractional": [["Si", 0.9988, 0.5028, 0.608], ["Si", 0.1683, 0.8347, 0.6063], ["Si", 0.005, 0.0005, 0.6039], ["Si", 0.1655, 0.3338, 0.6073], ["Si", 0.332, 0.6658, 0.6056], ["Si", 0.3299, 0.1623, 0.6064], ["Si", 0.4945, 0.4937, 0.6054], ["Si", 0.6587, 0.8246, 0.6037], ["Si", 0.5001, 0.9997, 0.6062], ["Si", 0.6658, 0.3362, 0.608], ["Si", 0.8331, 0.6694, 0.6068], ["Si", 0.8355, 0.1684, 0.6058], ["C", 0.1654, 0.6662, 0.5927], ["C", 0.334, 0.9996, 0.5919], ["C", 0.168, 0.1694, 0.5917], ["C", 0.3315, 0.4991, 0.592], ["C", 0.4975, 0.8329, 0.5913], ["C", 0.4984, 0.3296, 0.5927], ["C", 0.6636, 0.6614, 0.5916], ["C", 0.8314, 0.997, 0.5927], ["C", 0.6675, 0.169, 0.5934], ["C", 0.8321, 0.5009, 0.5934], ["C", 0.0009, 0.8323, 0.5916], ["C", 0.9999, 0.3356, 0.5928], ["Si", 0.1661, 0.6663, 0.5505], ["Si", 0.3334, 0.9998, 0.5502], ["Si", 0.1674, 0.1677, 0.5501], ["Si", 0.3326, 0.4996, 0.5502], ["Si", 0.499, 0.8331, 0.5498], ["Si", 0.4999, 0.3324, 0.5504], ["Si", 0.6661, 0.6651, 0.5499], ["Si", 0.8329, 0.9995, 0.5501], ["Si", 0.6667, 0.1677, 0.5506], ["Si", 0.833, 0.4999, 0.5508], ["Si", 0.0003, 0.8326, 0.55], ["Si", 0.0002, 0.3343, 0.5506], ["C", 0.1667, 0.5, 0.5361], ["C", 0.3333, 0.8333, 0.5361], ["C", 0.1667, 1.0, 0.5361], ["C", 0.3333, 0.3333, 0.5361], ["C", 0.5, 0.6667, 0.5361], ["C", 0.5, 0.1667, 0.5361], ["C", 0.6667, 0.5, 0.5361], ["C", 0.8333, 0.8333, 0.5361], ["C", 0.6667, 1.0, 0.5361], ["C", 0.8333, 0.3333, 0.5361], ["C", 0.0, 0.6667, 0.5361], ["C", 0.0, 0.1667, 0.5361], ["Si", 0.1667, 0.5, 0.4943], ["Si", 0.3333, 0.8333, 0.4943], ["Si", 0.1667, 1.0, 0.4943], ["Si", 0.3333, 0.3333, 0.4943], ["Si", 0.5, 0.6667, 0.4943], ["Si", 0.5, 0.1667, 0.4943], ["Si", 0.6667, 0.5, 0.4943], ["Si", 0.8333, 0.8333, 0.4943], ["Si", 0.6667, 1.0, 0.4943], ["Si", 0.8333, 0.3333, 0.4943], ["Si", 0.0, 0.6667, 0.4943], ["Si", 0.0, 0.1667, 0.4943], ["C", 0.1667, 0.6667, 0.4803], ["C", 0.3333, 0.0, 0.4803], ["C", 0.1667, 0.1667, 0.4803], ["C", 0.3333, 0.5, 0.4803], ["C", 0.5, 0.8333, 0.4803], ["C", 0.5, 0.3333, 0.4803], ["C", 0.6667, 0.6667, 0.4803], ["C", 0.8333, 0.0, 0.4803], ["C", 0.6667, 0.1667, 0.4803], ["C", 0.8333, 0.5, 0.4803], ["C", 0.0, 0.8333, 0.4803], ["C", 0.0, 0.3333, 0.4803], ["Si", 0.1667, 0.6667, 0.4386], ["Si", 0.3333, 0.0, 0.4386], ["Si", 0.1667, 0.1667, 0.4386], ["Si", 0.3333, 0.5, 0.4386], ["Si", 0.5, 0.8333, 0.4386], ["Si", 0.5, 0.3333, 0.4386], ["Si", 0.6667, 0.6667, 0.4386], ["Si", 0.8333, 0.0, 0.4386], ["Si", 0.6667, 0.1667, 0.4386], ["Si", 0.8333, 0.5, 0.4386], ["Si", 0.0, 0.8333, 0.4386], ["Si", 0.0, 0.3333, 0.4386], ["C", 1.0, 0.5, 0.4248], ["C", 0.1667, 0.8333, 0.4248], ["C", 0.0, 0.0, 0.4248], ["C", 0.1667, 0.3333, 0.4248], ["C", 0.3333, 0.6667, 0.4248], ["C", 0.3333, 0.1667, 0.4248], ["C", 0.5, 0.5, 0.4248], ["C", 0.6667, 0.8333, 0.4248], ["C", 0.5, 1.0, 0.4248], ["C", 0.6667, 0.3333, 0.4248], ["C", 0.8333, 0.6667, 0.4248], ["C", 0.8333, 0.1667, 0.4248], ["Si", 1.0, 0.5, 0.383], ["Si", 0.1667, 0.8333, 0.383], ["Si", 0.0, 0.0, 0.383], ["Si", 0.1667, 0.3333, 0.383], ["Si", 0.3333, 0.6667, 0.383], ["Si", 0.3333, 0.1667, 0.383], ["Si", 0.5, 0.5, 0.383], ["Si", 0.6667, 0.8333, 0.383], ["Si", 0.5, 1.0, 0.383], ["Si", 0.6667, 0.3333, 0.383], ["Si", 0.8333, 0.6667, 0.383], ["Si", 0.8333, 0.1667, 0.383], ["C", 0.1667, 0.6667, 0.3691], ["C", 0.3333, 0.0, 0.3691], ["C", 0.1667, 0.1667, 0.3691], ["C", 0.3333, 0.5, 0.3691], ["C", 0.5, 0.8333, 0.3691], ["C", 0.5, 0.3333, 0.3691], ["C", 0.6667, 0.6667, 0.3691], ["C", 0.8333, 0.0, 0.3691], ["C", 0.6667, 0.1667, 0.3691], ["C", 0.8333, 0.5, 0.3691], ["C", 0.0, 0.8333, 0.3691], ["C", 0.0, 0.3333, 0.3691], ["H", 0.1667, 0.6667, 0.3454], ["H", 0.3333, 0.0, 0.3454], ["H", 0.1667, 0.1667, 0.3454], ["H", 0.3333, 0.5, 0.3454], ["H", 0.5, 0.8333, 0.3454], ["H", 0.5, 0.3333, 0.3454], ["H", 0.6667, 0.6667, 0.3454], ["H", 0.8333, 0.0, 0.3454], ["H", 0.6667, 0.1667, 0.3454], ["H", 0.8333, 0.5, 0.3454], ["H", 0.0, 0.8333, 0.3454], ["H", 0.0, 0.3333, 0.3454], ["Si", 0.0009, 0.5004, 0.0007], ["Si", 0.1655, 0.8286, 0.0001], ["Si", 0.0014, 0.0038, 0.9982], ["Si", 0.17, 0.341, 0.9998], ["Si", 0.3436, 0.6691, 0.0002], ["Si", 0.3289, 0.1602, 0.9995], ["Si", 0.4991, 0.4988, 0.0007], ["Si", 0.6698, 0.8343, 0.999], ["Si", 0.5012, 0.0003, 0.9976], ["Si", 0.665, 0.3337, 0.9994], ["Si", 0.832, 0.6628, 0.999], ["Si", 0.8358, 0.1689, 0.9992], ["C", 0.1711, 0.6657, 0.0135], ["C", 0.3337, 0.9969, 0.0131], ["C", 0.1672, 0.1692, 0.0128], ["C", 0.3362, 0.5017, 0.0147], ["C", 0.5051, 0.8379, 0.0132], ["C", 0.4971, 0.3299, 0.0133], ["C", 0.6675, 0.6663, 0.0133], ["C", 0.8349, 0.0015, 0.0129], ["C", 0.6668, 0.1668, 0.0123], ["C", 0.8329, 0.4988, 0.0138], ["C", 0.9996, 0.8336, 0.0124], ["C", 0.0003, 0.3338, 0.0139], ["Si", 0.1678, 0.6664, 0.0555], ["Si", 0.3338, 0.9993, 0.0552], ["Si", 0.1666, 0.1671, 0.0551], ["Si", 0.3337, 0.5002, 0.0559], ["Si", 0.5011, 0.8347, 0.0552], ["Si", 0.4991, 0.3324, 0.0553], ["Si", 0.6669, 0.6668, 0.0553], ["Si", 0.8336, 0.0002, 0.0551], ["Si", 0.6664, 0.1663, 0.0549], ["Si", 0.8329, 0.4996, 0.0555], ["Si", 0.9995, 0.8335, 0.0549], ["Si", 0.9997, 0.3331, 0.0555], ["C", 0.1667, 0.5, 0.0694], ["C", 0.3333, 0.8333, 0.0694], ["C", 0.1667, 1.0, 0.0694], ["C", 0.3333, 0.3333, 0.0694], ["C", 0.5, 0.6667, 0.0694], ["C", 0.5, 0.1667, 0.0694], ["C", 0.6667, 0.5, 0.0694], ["C", 0.8333, 0.8333, 0.0694], ["C", 0.6667, 1.0, 0.0694], ["C", 0.8333, 0.3333, 0.0694], ["C", 0.0, 0.6667, 0.0694], ["C", 0.0, 0.1667, 0.0694], ["Si", 0.1667, 0.5, 0.1113], ["Si", 0.3333, 0.8333, 0.1113], ["Si", 0.1667, 1.0, 0.1113], ["Si", 0.3333, 0.3333, 0.1113], ["Si", 0.5, 0.6667, 0.1113], ["Si", 0.5, 0.1667, 0.1113], ["Si", 0.6667, 0.5, 0.1113], ["Si", 0.8333, 0.8333, 0.1113], ["Si", 0.6667, 1.0, 0.1113], ["Si", 0.8333, 0.3333, 0.1113], ["Si", 0.0, 0.6667, 0.1113], ["Si", 0.0, 0.1667, 0.1113], ["C", 0.1667, 0.6667, 0.1252], ["C", 0.3333, 0.0, 0.1252], ["C", 0.1667, 0.1667, 0.1252], ["C", 0.3333, 0.5, 0.1252], ["C", 0.5, 0.8333, 0.1252], ["C", 0.5, 0.3333, 0.1252], ["C", 0.6667, 0.6667, 0.1252], ["C", 0.8333, 0.0, 0.1252], ["C", 0.6667, 0.1667, 0.1252], ["C", 0.8333, 0.5, 0.1252], ["C", 0.0, 0.8333, 0.1252], ["C", 0.0, 0.3333, 0.1252], ["Si", 0.1667, 0.6667, 0.1669], ["Si", 0.3333, 0.0, 0.1669], ["Si", 0.1667, 0.1667, 0.1669], ["Si", 0.3333, 0.5, 0.1669], ["Si", 0.5, 0.8333, 0.1669], ["Si", 0.5, 0.3333, 0.1669], ["Si", 0.6667, 0.6667, 0.1669], ["Si", 0.8333, 0.0, 0.1669], ["Si", 0.6667, 0.1667, 0.1669], ["Si", 0.8333, 0.5, 0.1669], ["Si", 0.0, 0.8333, 0.1669], ["Si", 0.0, 0.3333, 0.1669], ["C", 1.0, 0.5, 0.1807], ["C", 0.1667, 0.8333, 0.1807], ["C", 0.0, 0.0, 0.1807], ["C", 0.1667, 0.3333, 0.1807], ["C", 0.3333, 0.6667, 0.1807], ["C", 0.3333, 0.1667, 0.1807], ["C", 0.5, 0.5, 0.1807], ["C", 0.6667, 0.8333, 0.1807], ["C", 0.5, 1.0, 0.1807], ["C", 0.6667, 0.3333, 0.1807], ["C", 0.8333, 0.6667, 0.1807], ["C", 0.8333, 0.1667, 0.1807], ["Si", 1.0, 0.5, 0.2225], ["Si", 0.1667, 0.8333, 0.2225], ["Si", 0.0, 0.0, 0.2225], ["Si", 0.1667, 0.3333, 0.2225], ["Si", 0.3333, 0.6667, 0.2225], ["Si", 0.3333, 0.1667, 0.2225], ["Si", 0.5, 0.5, 0.2225], ["Si", 0.6667, 0.8333, 0.2225], ["Si", 0.5, 1.0, 0.2225], ["Si", 0.6667, 0.3333, 0.2225], ["Si", 0.8333, 0.6667, 0.2225], ["Si", 0.8333, 0.1667, 0.2225], ["C", 0.1667, 0.6667, 0.2365], ["C", 0.3333, 0.0, 0.2365], ["C", 0.1667, 0.1667, 0.2365], ["C", 0.3333, 0.5, 0.2365], ["C", 0.5, 0.8333, 0.2365], ["C", 0.5, 0.3333, 0.2365], ["C", 0.6667, 0.6667, 0.2365], ["C", 0.8333, 0.0, 0.2365], ["C", 0.6667, 0.1667, 0.2365], ["C", 0.8333, 0.5, 0.2365], ["C", 0.0, 0.8333, 0.2365], ["C", 0.0, 0.3333, 0.2365], ["H", 0.1667, 0.6667, 0.2601], ["H", 0.3333, 0.0, 0.2601], ["H", 0.1667, 0.1667, 0.2601], ["H", 0.3333, 0.5, 0.2601], ["H", 0.5, 0.8333, 0.2601], ["H", 0.5, 0.3333, 0.2601], ["H", 0.6667, 0.6667, 0.2601], ["H", 0.8333, 0.0, 0.2601], ["H", 0.6667, 0.1667, 0.2601], ["H", 0.8333, 0.5, 0.2601], ["H", 0.0, 0.8333, 0.2601], ["H", 0.0, 0.3333, 0.2601], ["O", 0.6069, 0.5255, 0.6966], ["Ho", 0.6399, 0.5456, 0.7465], ["Ho", 0.9082, 0.8228, 0.9308], ["O", 0.3198, 0.1389, 0.963], ["Ho", 0.8261, 0.9689, 0.6621], ["Ho", 0.4221, 0.4695, 0.8717], ["O", 0.0028, 0.0138, 0.9617], ["Ho", 0.5195, 0.1163, 0.7451], ["O", 0.1647, 0.8176, 0.9637], ["O", 0.9658, 0.3255, 0.792], ["O", 0.1266, 0.5853, 0.7562], ["Ho", 0.4512, 0.299, 0.6763], ["O", 0.8395, 0.1727, 0.9624], ["O", 0.7203, 0.7934, 0.9065], ["O", 0.5674, 0.5067, 0.9087], ["O", 0.8403, 0.1646, 0.6425], ["O", 0.2631, 0.2792, 0.9036], ["O", 0.9245, 0.9362, 0.7], ["O", 0.5281, 0.1374, 0.7985], ["O", 0.6634, 0.3412, 0.6458], ["Ho", 0.1847, 0.2373, 0.7431], ["O", 0.4957, 0.4961, 0.9642], ["O", 0.9249, 0.6505, 0.904], ["Zr", 0.2963, 0.9582, 0.9327], ["O", 0.5448, 0.6944, 0.8529], ["O", 0.8587, 0.3687, 0.6956], ["O", 0.3378, 0.6695, 0.6422], ["Zr", 0.6951, 0.0832, 0.928], ["O", 0.4166, 0.1236, 0.9043], ["Ho", 0.84, 0.4638, 0.932], ["O", 0.813, 0.9507, 0.8139], ["O", 0.7023, 0.2511, 0.9085], ["Ho", 0.0833, 0.777, 0.8716], ["O", 0.8601, 0.5823, 0.736], ["O", 0.8278, 0.6504, 0.9626], ["O", 0.8331, 0.6785, 0.6429], ["O", 0.5069, 0.3121, 0.753], ["O", 0.0433, 0.9551, 0.8483], ["Ho", 0.4607, 0.3075, 0.8013], ["Ho", 0.9254, 0.3795, 0.7444], ["Ho", 0.0971, 0.4288, 0.6768], ["O", 0.0026, 0.5072, 0.9646], ["O", 0.321, 0.1519, 0.6426], ["Zr", 0.5455, 0.6605, 0.9331], ["O", 0.7341, 0.1393, 0.7533], ["O", 0.8618, 0.0858, 0.9042], ["O", 0.1741, 0.3645, 0.9641], ["O", 0.3185, 0.9474, 0.8534], ["O", 0.5008, 0.0029, 0.9598], ["O", 0.7931, 0.222, 0.8488], ["Ho", 0.1349, 0.9905, 0.677], ["O", 0.1789, 0.8441, 0.6426], ["O", 0.643, 0.8041, 0.6402], ["Ho", 0.0626, 0.2111, 0.9307], ["O", 0.1211, 0.8719, 0.7909], ["Zr", 0.0408, 0.9996, 0.803], ["Ho", 0.0893, 0.7599, 0.7468], ["O", 0.3779, 0.6128, 0.9043], ["Ho", 0.3626, 0.6756, 0.7466], ["Ho", 0.3323, 0.8344, 0.6721], ["O", 0.5601, 0.9431, 0.8325], ["Ho", 0.5631, 0.1374, 0.865], ["Ho", 0.5047, 0.6413, 0.671], ["Ho", 0.0154, 0.3892, 0.8638], ["Ho", 0.1949, 0.463, 0.8005], ["O", 0.2213, 0.1952, 0.7978], ["O", 0.3695, 0.6996, 0.7989], ["Ho", 0.739, 0.9268, 0.8679], ["O", 0.2535, 0.7855, 0.9065], ["O", 0.6745, 0.9742, 0.6948], ["Ho", 0.594, 0.7403, 0.8058], ["O", 0.4546, 0.2855, 0.8511], ["O", 0.6161, 0.7552, 0.7522], ["O", 0.6737, 0.8313, 0.9625], ["O", 0.3258, 0.6362, 0.6981], ["O", 0.5702, 0.9556, 0.8923], ["O", 0.1359, 0.6203, 0.8523], ["O", 0.0533, 0.3079, 0.7203], ["Ho", 0.3824, 0.7659, 0.8679], ["O", 0.1599, 0.8249, 0.7019], ["Ho", 0.8282, 0.5457, 0.6783], ["Ho", 0.7541, 0.1317, 0.8049], ["O", 0.4804, 0.4782, 0.6418], ["Ho", 0.4722, 0.3132, 0.934], ["Ho", 0.2457, 0.1162, 0.872], ["O", 0.657, 0.3378, 0.963], ["Ho", 0.1931, 0.5899, 0.9345], ["O", 0.4931, 0.1325, 0.6976], ["O", 0.5046, 0.9978, 0.6426], ["O", 0.0153, 0.0032, 0.6398], ["O", 0.599, 0.5427, 0.796], ["O", 0.1626, 0.3389, 0.6434], ["O", 0.2105, 0.3964, 0.8461], ["Ho", 0.7915, 0.9678, 0.7346], ["O", 0.3604, 0.8898, 0.755], ["O", 0.1256, 0.9521, 0.9083], ["O", 0.0293, 0.4021, 0.9104], ["O", 0.256, 0.1931, 0.7025], ["Ho", 0.6812, 0.1679, 0.6733], ["O", 0.9961, 0.5095, 0.6448], ["Ho", 0.3561, 0.9047, 0.8051], ["O", 0.3147, 0.4578, 0.7618], ["O", 0.3712, 0.6733, 0.9641], ["O", 0.9903, 0.0347, 0.7609]]}, "definitions": "The barrier for holes is the channel's valence edge less the insulator's, and that for electrons is the insulator's conduction edge less the channel's. By our own rule, the glass's valence edge passes over one filled level for every 20 anions, which in oxides usually puts it 0.2 to 0.7 eV under the highest, and with nitrogen can put it further. Its conduction edge passes over up to as many empty levels that are spread over fewer than ten atoms.", "run_times": ["r²SCAN and HSE06 on the channel's crystal in our DFT code (8 atoms): 8 s on 16 vCPUs (Intel Xeon).", "melt, quench and vibrations of the glass with PET-MAD, 6 runs (97 atoms): 1,484 to 1,736 s each on 4 vCPUs (AMD EPYC).", "r²SCAN relaxation of the glass in our DFT code, 6 runs (97 atoms): 338 to 643 s each on 16 vCPUs (AMD EPYC, Intel Xeon).", "levels of the glass in our DFT code, once with HSE06 and twice with dielectric-dependent PBE0, 6 runs (97 atoms): 226 to 425 s each on 16 vCPUs (AMD EPYC, Intel Xeon).", "melt and quench of the insulator on the channel with PET-MAD, 10 runs (272 atoms): 671 to 1,407 s each on 16 vCPUs (AMD EPYC, Intel Xeon).", "r²SCAN relaxation of the stack in our DFT code, 10 runs (368 atoms): 283 to 632 s each on 16 vCPUs (AMD EPYC, Intel Xeon)."]}